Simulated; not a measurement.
{"formula": "MnNiSb", "space_group": "F-43m", "property": "relaxed structure and ground state", "method": {"name": "PBE0", "program": "dft", "in_general": "The crystal is relaxed with density functional theory in a plane-wave PAW code, using PBE0, a hybrid functional with a quarter of exact exchange, with spin. DFT starts from a learned potential's guess (PET-MAD or PET-OMat) where that lies near the starting structure, and from the starting structure too where the guess goes far. A few collinear magnetic orders are tried wherever a moment survives, and the relaxation keeps the starting symmetry unless such an order lowers it. All this is at 0 K, for perfectly ordered crystals, without zero-point energy, spin–orbit coupling, a Hubbard U or long-range dispersion forces. Here r²SCAN relaxes each crystal first and searches its magnetic orders. PBE0 then relaxes it again on a coarser k-mesh, and its energy is corrected to the usual mesh by the change that r²SCAN shows between the two. In HSE06, where we tested it, that leaves an error of about 2 meV per atom in an insulator, and up to 20 in a metal. Where both functionals give a crystal no moments and a gap of over 0.15 eV, and r²SCAN shows that the coarser mesh displaces its structure, that is corrected in the same way.", "caveats": ["Elemental Ni's magnetic order and energy are in doubt, since its d orbitals have several states. In our tests in HSE06, a ferromagnet of lower symmetry lay 0.05 eV per atom below the cubic one that was compared.", "In a magnetic alloy or element, PBE0 has several states of the d orbitals, and one of lower symmetry may lie below this one. In our tests in HSE06 one did in four of eight such metals, by 0.04 to 0.21 eV per atom. Opposed spins can themselves lower the symmetry and reach such a state, so the difference between the two orders may be off by as much."]}, "notes": ["In a magnetic alloy or element, PBE0 has several states of the d orbitals, and one of lower symmetry may lie below this one. In our tests in HSE06 one did in four of eight such metals, by 0.04 to 0.21 eV per atom. Opposed spins can themselves lower the symmetry and reach such a state, so the difference between the two orders may be off by as much.", "PBE0 began from r²SCAN's result, and ran on a coarser k-mesh. Its energy is corrected to the usual mesh by the change that r²SCAN shows between the two, which in a metal leaves it uncertain by 5 to 20 meV per atom.", "Elemental Ni's magnetic order and energy are in doubt, since its d orbitals have several states. In our tests in HSE06, a ferromagnet of lower symmetry lay 0.05 eV per atom below the cubic one that was compared."], "values": {"volume_Å3_per_atom": 17.33, "density_g_per_cm3": 7.52, "formation_energy_eV_per_atom": -0.454, "band_gap_eV": 0.0, "magnetic_order": "ferromagnetic", "net_spin_moment_μB_per_formula_unit": 4.07, "largest_atomic_spin_moment_μB": 4.14}, "structure": {"cell": {"a": 5.925}, "sites": [["Mn", "4a", 0, 0, 0], ["Ni", "4c", 0.25, 0.25, 0.25], ["Sb", "4b", 0.5, 0.5, 0.5]], "relaxed_in": "PBE0", "starting_structure": "a measured one from the Crystallography Open Database", "before_relaxation": {"space_group": "F-43m", "cell": {"a": 5.927}, "sites": [["Mn", "4a", 0, 0, 0], ["Ni", "4c", 0.25, 0.25, 0.25], ["Sb", "4b", 0.5, 0.5, 0.5]]}}, "measured": ["Measured at an unlisted temperature: a = 5.927 Å (Otto et al., Journal of Physics: Condensed Matter 1, 2341, 1989; COD 1538915). The relaxed volume is 0.1% smaller."], "notes_on_the_results": {"notes": ["Relaxed MnNiSb: space group F-43m, 3 atoms in the primitive cell, 17.33 Å³ per atom, 7.52 g/cm³", "Neighbours: Mn has 4 Ni at 2.57 Å and 6 Sb at 2.96 Å. Ni has 4 Mn at 2.57 Å and 4 Sb at 2.57 Å. Sb has 4 Ni at 2.57 Å and 6 Mn at 2.96 Å.", "Formation energy: −0.454 eV per atom, from antiferromagnetic δ-Mn (space group Im-3m, not its usual form), fcc Ni (space group Fm-3m, antiferromagnetic in the lowest state that our search found in PBE0, unlike the real metal) and rhombohedral Sb (space group R-3m).", "Magnetism: ferromagnetic, with a net moment of 4.07 μB per formula unit (μ₀M = 0.912 T). The moments within atomic spheres, whose radii are about 0.4 of each atom's shortest bond and so grow with it, are Mn 4.14, Ni 0.04, Sb −0.11 μB. r²SCAN searched the magnetic orders from five collinear starts, and its best with opposed spins was then relaxed in PBE0 too. In PBE0 that lies 105 meV per Mn above parallel spins, give or take 60 on these k-meshes. In r²SCAN itself, the best order with opposed spins lies 162 meV per Mn above parallel spins.", "r²SCAN had relaxed the crystal to 17.03 Å³ per atom.", "Band gap (PBE0): none, so it is a metal. The run keeps the crystal's symmetry, so it would miss a gap that needs orbitals or charges to order."]}, "run_times": {"this_calculation": ["r²SCAN single point, 13 runs (spin-polarised): from 4 s (3 atoms, 6×6×6 k-mesh) to 18 s (6 atoms, 864 k-points) on 4 vCPUs (AMD EPYC), summing to 1.9 min.", "r²SCAN relaxation (3 atoms, 9×9×9 k-mesh, spin-polarised, 4 steps): 5 s on 4 vCPUs (AMD EPYC).", "r²SCAN relaxation, 2 runs (spin-polarised): 8 s (6 atoms, 392 k-points, 5 steps) and 12 s (3 atoms, 16×16×16 k-mesh, 4 steps) on 16 vCPUs (AMD EPYC).", "PBE0 single point, 4 runs (spin-polarised): from 38 s (3 atoms, 432 k-points) to 5.2 min (6 atoms, 216 k-points) on 16 vCPUs (AMD EPYC), summing to 12 min.", "PBE0 relaxation, 2 runs (spin-polarised): 85 s (3 atoms, 432 k-points, 3 steps) and 11 min (6 atoms, 216 k-points, 4 steps) on 16 vCPUs (AMD EPYC).", "Together these used 6.5 vCPU-hours."]}}